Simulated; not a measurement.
{"film": "Ti5Si3", "face": "Ti₅Si₃(0001)", "precursor": "Ti(N(CH3)2)2Cl2", "co_reactants": ["SiH3N(CH3)2"], "about": "A calculated cycle of thermal atomic layer deposition (ALD), in growth on one face of the film itself, so it says nothing of nucleation on another material. Its values are calculated, and use a measurement only where they say so. The precursor and the process may never have been tried, and volatility wasn't calculated. * marks an adsorbed species, (g) a gas and (s) a solid. Formulas show which atoms are joined, and no multiple bonds.", "caveat": "In rev-vdW-DF2's tests of this slab with Cl, CO and an adatom, a finer k-mesh than the energies' moved an energy of adsorption by up to 0.005 eV (0.2%), and more held layers by 0.08 eV (3.8%), where the percentages are of those energies' mean size. The moments lie in the slab's held underside, and the calculated crystal has none. They vary by a few μB a cell with the method and the k-mesh, at little cost in energy. r²SCAN+rVV10 would make the clean slab a stronger magnet, and 10 meV an atom lower than without spin, but that state isn't used.", "series": ["Thermal ALD on Ti₅Si₃(0001) with SiH3N(CH3)2, in which the metal's precursor changes", "Thermal ALD on Ti₅Si₃(0001) from Ti(N(CH3)2)2Cl2, in which the co-reactant changes", "Thermal ALD from Ti(N(CH3)2)2Cl2 and SiH3N(CH3)2, in which the film or its face changes"], "conditions": "Ti(N(CH3)2)2Cl2 at 10 Pa for 2 s, then SiH3N(CH3)2 at 100 Pa for 10 s, each followed by 5 s in vacuum.", "method": {"slab": "The slab was cut from the crystal at rev-vdW-DF2's lattice (a = 7.444, c = 5.105 Å), and is 7.7 Å thick, with its lowest 53% of atoms held and Si and Ti outermost. In rev-vdW-DF2 it had the lowest surface energy of 13 endings of 3 low-index faces that aren't polar, each in its smallest cell, at chemical potentials midway between those of the film's equilibria with its two neighbouring solids. It's a magnet in rev-vdW-DF2, with up to 0.3 μB on an atom, and the learned potentials that proposed its structures take no spin.", "dft": "Plane-wave PAW DFT in our DFT code. Each adsorbed fragment and each step was calculated alone on a slab about 11 to 14 Å wide. Learned potentials proposed poses and paths, and rev-vdW-DF2 gave the structures and the adsorbates' harmonic vibrations. r²SCAN+rVV10, optB88-vdW and RPBE are single points on those. optB88-vdW is close kin to rev-vdW-DF2, so their agreement shows little. RPBE has no dispersion, and can leave a molecule unbound on those structures, which acts as a false barrier to its landing, so its kinetics means little for bulky precursors. r²SCAN+rVV10 would make this slab a magnet, so for states with a moment it ran without spin, and rev-vdW-DF2's change with spin was added. ", "network": "The steps were listed by rule: the loss of each ligand, the scissions of small fragments, chosen transfers of H and of ligands, and the ways to volatile products. A step outside that list may be faster. A metal complex or silane that any of our cycles doses is taken only in the pose in which it lands, even where a step makes it on the face. Some have a form that is lower by 0.2 to about 2 eV, so such a step can be far too slow. A larger ligand breaks down only by the one or two routes that a rough search with the learned potential PET-MAD found easiest, and takes H in one order. That choice matters: for one Ru precursor, adding other cycles' carbon fragments cut the growth 7 to 600 times, and the precursor's own deposition thousands of times.", "rates": "Harmonic transition-state theory, on the adsorbates' own modes less a saddle's lowest, with those under 50 cm⁻¹ raised to that, and ideal gases with their full entropy. There's no tunnelling, and equivalent paths count once. Diffusion and a molecule's landing in its adsorbed state are assumed to have no barrier. An atom joins or leaves a solid, with no barrier, as a bare adatom. On a flat face a lone one usually lies well above the solid, so the last ligand may leave more easily at a real step or island. A metal atom can also do so with one of the face's O, as at a kink, and in a further run with one halogen. Either can give etching, which may or may not be real. Where DFT's layers of a compound film's own elements, or of Al or Zn, gather into islands, atoms also pass straight between those and the solids, which can speed etching as well as growth, though a step's values are a lone adatom's. Other atoms first have to leave theirs.", "simulation": "Our own mean-field rate equations, with 15 sites a nm² and nothing fitted to measurements, ran from the clean face for up to 100 cycles. Residues can go on building up for thousands, so even a growth that isn't marked as still changing may later fall, or stop. By-products never return, one with a metal, Si or B but no C or H leaves no faster than its vapour pressure in that functional allows (where it isn't also a reactant, and the calculated solids and 100 Pa of O2 can make it up; RPBE's is often many powers of ten above the others', and can give false etching), and the face keeps its structure. In a cycle, residues stay on top and block the face, and a solid that their chemical potentials favour is only noted. The precursor was also run by itself, on the steps that all its cycles on this face share, and once more with its metal's carbides, nitrides, oxides and phosphides free to grow and one atomic layer of the film within reach. Any carbon of its own can also become graphite, with no barrier, in a third such run, and in no other. In those three its own O, and its N except on a nitride, are crowded as its other fragments are. No other solid has a surface of its own, so the model can miss the growth of an oxide that ends a real window. The cycles ended sooner only where they repeated exactly, or were very slow to integrate. Any others are marked as still changing if their deposit varied by over 5% plus 0.005 atoms a nm² in the last 30, unless they swing. A swing's mean can depend on the time steps. The metal and each calculated compound of the film's two elements can grow, with no barrier to nucleation or to mixing, though a bare metal atom reaches a compound only through its pure solid, and one atomic layer of the earlier film can react in each cycle, or in the whole of a reactant's run by itself. Many windows rest on that depth. Si or B that nothing takes up stays adsorbed, so its dose limits itself by assumption. Bare foreign adatoms that are under 1e-20 a site name no solid, unless the face also holds islands of them, or bare carbon chains.", "crowding": "A fragment's binding weakens as in DFT's layers of it, or of one with the same two or more atoms other than H, and steeply beyond the densest, which a small cell can make too sharp for a large ligand. Any other, and NH3, is raised by the layer's spreading pressure times its van der Waals footprint, and if it's volatile by at most its binding. Any attraction in DFT's layers is left out, unless single atoms gather into islands. A gas with a calculated vapour pressure counts as volatile above 1e-4 Pa, a sharp switch that can itself start or stop the growth. Only this cycle's own layers lend their curves, so another cycle on this face may crowd the same fragment differently. A molecule that may lie on top of the layer takes almost no room, so one that evaporates slowly can pile up past a layer. A metal complex's saddle is raised as its reactants are, and any other by the mean of its two sides. There are no hydrogen bonds between unlike species, so NH3 and H2O are hindered too much. In 5678 of our rev-vdW-DF2 calculations of a fragment or a saddle in a layer of another, made after this rule was chosen, the mean rise was 0.52 eV, and 0.80 eV by this rule, whose mean error was 0.50 eV (77% of the rises' mean size). 40% of those layers were of O, CO, Cl or F, and 75% on pure metals. A full layer can jam, since a step's products need their whole size in it, which can give a false lack of growth. Growth can be very sensitive to those sizes: making one residue 7% smaller cut one cycle's a hundredfold, and giving fragments that differ only in H their own sizes, in place of one, moved some onsets by over 200 K, in several functionals alike. The model also assumes that H crowds only H, that bare metal atoms crowd only each other, that a co-reactant's own O, N, halogen, Si, B, Al or Zn species crowd only each other (but for O beside a halide or oxide precursor), and that all the rest crowd each other. In DFT's layers those groups do crowd each other. The assumption stands in for a real layer's defects and for reactions on top of it, so the groups' amounts can add up to more than a real face holds. One further run has a single group. Where a layer was calculated in two cells, and its lone fragment binds more strongly in the wider one than in the narrower, that gain is left out, as is any smaller repulsion."}, "checks_against_measurements": ["This model missed our pass mark against published processes (70% of each outcome right, and temperatures within 50 K, better than guessing their median and 75% in order). So did an earlier version, whose cases guided its changes. It ran at its own doses, on flat faces, and is fitted to no case, but wasn't built blind to any. Growth counted, self-limited or not, at any temperature that the paper tried, unless one foreign solid stayed favoured. The figures are rev-vdW-DF2's. Its new cases are too few for a pass. Of 6 processes that grew the metal, it grew it in 3, but all of those are just old cases with one more dose. In 6 that grew an oxide or a nitride, it grew no metal, but nothing else either. For 7 precursors, its temperatures of decomposition were a mean 219 K from the published ones (42% of the absolute temperature; +162 K with its sign), or 120 K (23%; +40 K) if their carbon can become graphite, against 85 K for guessing their median. Many of the published ones are only upper bounds, and one is disputed. On the old cases, which are no test of the changes, it grew the metal in 19 of the 24 that did (RPBE in 4, and rev-vdW-DF2 in 2 if every adsorbate crowds every other), and wrongly in 3 of the 11 that didn't. It was off by 78 K (16%; +58 K) in 18 lowest reported temperatures of growth, against 47 K for guessing, and by 267 K (50%; +255 K) in 8 of decomposition, or 126 K (24%; +37 K) with graphite, against 86 K. Temperatures outside 50 to 650 °C count as those ends, and without graphite 9 of the 15 precursors didn't decompose below 650 °C. Most of the processes that grew the metal burn the ligands of Ru, Rh or Ir, and none confirms the model's growth from a chloride, or of a silicide or an aluminide.", "The model also missed our pass mark on published processes for Co, Cu, Ni, Pt, W and four nitrides, with no silicide or aluminide among them. They were listed beforehand, but the model was then changed after runs on closely related cycles, and a few weren't calculated. In rev-vdW-DF2 it grew the metal in 13 of 15 that did (7 if every adsorbate crowds every other, and 4 in RPBE), though two of those were only a Cu precursor's own decomposition. The count stayed at 13 until more of nitrogen's steps were added, which made it 14, but that came after these results had been seen, so the gain is no test. It grew the metal in just 2 of 12 more that had been set aside as poorer tests. It grew a conducting nitride in 2 of 10 that did, and only from 450 °C. Of 28 that gave an oxide, another nitride or nothing, it wrongly grew the conductor in 11 (4 with that crowding), and nothing in 14. With O₂ or O₃ as the only co-reactant, all 12 processes of Co, Cu, Ni and W really gave oxides, but it gave the metal in 7. It was off by a mean 122 K (23% of the absolute temperature; +89 K with its sign) in 11 lowest reported temperatures of growth, most of all on the nitrides, against 79 K for guessing their median. In 11 temperatures of decomposition, many only bounds and none on Cu or Ni, it was off by 264 K (51%; +264 K), or 135 K (26%; +84 K) with graphite, against 66 K. Those figures count as 650 °C the 2 that didn't grow below that, and the 7 that didn't decompose (1 with graphite).", "Against the tabulated enthalpies of 26 whole reactions of 12 precursors (halides, carbonyls and RuO₄), for each molecule of precursor, the mean absolute error was 1.57 eV (47% of the mean size) in rev-vdW-DF2, 1.59 (47%) in r²SCAN+rVV10, 1.94 (57%) in optB88-vdW and 1.76 (52%) in RPBE. Every one was too far uphill in every method, so the methods' spread doesn't show this error. VASP repeated three of them in all but RPBE, and was a further 0.05 to 0.36 eV uphill (2% to 13% of the error). In rev-vdW-DF2, 93 differences between them of over 0.3 eV (5.1 on average) were 15% off, and 95% had the right sign. So rev-vdW-DF2 missed our pass mark (0.5 eV and 15%). For 3 that burn two precursors' ligands, the mean absolute error was 5.53 eV (8.9% of the mean size) in rev-vdW-DF2, 4.46 (7.1%) in r²SCAN+rVV10, 5.67 (9.1%) in optB88-vdW and 4.88 (7.8%) in RPBE. So rev-vdW-DF2 missed our pass mark (the same).", "Against 15 barriers of small molecules on Ru, Rh, Ir and NiAl, derived from measurements (three are those of functionals that match molecular beams, one of them RPBE), the mean absolute error was 0.41 eV (46% of the mean size) in rev-vdW-DF2, 0.50 (55%) in r²SCAN+rVV10, 0.35 (39%) in optB88-vdW and 0.16 (18%) in RPBE. On average rev-vdW-DF2 put the 7 from the gas 0.56 eV (77%) too low, the 5 splittings on the surface 0.29 eV (31%) too low and the 3 recombinations 0.28 eV (22%) too high. In rev-vdW-DF2, 29 differences between them of over 0.2 eV (0.87 on average) were 58% off, and 86% had the right sign. So rev-vdW-DF2 missed our pass mark (0.2 eV and 25%, with differences under 50% off and 85% right in sign). RPBE met it. Trends between faces are barely tested. No measured case had a halogen, a precursor or a large ligand, or was on Mo or a silicide.", "Against 9 binding energies of H, O and small molecules on Ru, Rh and Ir, derived from measurements, the mean absolute error was 0.33 eV (29% of the mean size) in rev-vdW-DF2, 0.49 (43%) in r²SCAN+rVV10, 0.33 (29%) in optB88-vdW and 0.29 (25%) in RPBE. In rev-vdW-DF2, all of them were too strong. RPBE's error is mostly that of NH₃ and two alkanes, which it binds too weakly or not at all. In rev-vdW-DF2, 7 differences between them of over 0.2 eV (0.61 on average) were 25% off, and 100% had the right sign. So rev-vdW-DF2 missed our pass mark (0.2 eV and 25%, with differences under 50% off and 85% right in sign). Trends between faces are barely tested. No measured case had a halogen, a precursor or a large ligand, or was on Mo or a compound."], "this_network": {"fragments": 78, "steps": {"with a saddle": 119, "with no saddle on their lowest proposed path": 7, "with an estimated top": 5, "dropped, since a fragment of theirs falls apart by itself": 1}, "layers": 18}, "how_steps_are_given": "Each functional's list is the reaction energy and the barrier (electronic, in eV), and log10 of the rate constant per second at 200, 300 and 400 °C. All are for the bare face, and count from reactants that lie apart, so crowding changes them. A rate is the constant times each reactant's coverage, and a landing's is for one site at its dose's pressure. The bonds and the prefactor are rev-vdW-DF2's, and the prefactor goes with the electronic barrier at 300 °C. The lists of fastest steps rank only scissions, chosen transfers and desorption, and not additions or most other reverse steps, which may be faster.", "cycle": {"simulation": "rev-vdW-DF2's at 250 °C", "outcome": "unlimited growth, off the film's composition, with solid SiC favoured", "its last cycle's balance for each Ti atom, to two figures, without traces but with side reactions, which an endless supply of gas can make huge": "Ti(N(CH3)2)2Cl2(g) + 4.1 SiH3N(CH3)2(g) → TiSi2(s) + 6.1 CH3NCH2(g) + 1.9 SiH3Cl(g) + 6 H2(g) + 0.13 SiH4(g)", "route": "One closed route along that cycle's net flows, for one unit of TiSi2. Others run beside it, so its net reaction needn't be the balance.", "net": {"reaction": "Ti(N(CH3)2)2Cl2(g) + 4 SiH3N(CH3)2(g) → TiSi2(s) + 6 CH3NCH2(g) + 2 SiH3Cl(g) + 6 H2(g)", "electronic energy, and free energy at 200, 300 and 400 °C with each gas at 1 bar, in eV": {"rev-vdW-DF2": [8.52, 1.79, 0.64, -0.52], "r²SCAN+rVV10": [9.6, 2.87, 1.72, 0.55], "optB88-vdW": [8.98, 2.25, 1.1, -0.07], "RPBE": [7.42, 0.69, -0.46, -1.63]}, "agreement": "The functionals disagree on the sign at 300 °C, where they differ by up to 2.18 eV, or 222% of its mean size.", "by_other_methods": {"about": "Enthalpy at 298 K, partly from measurement. The gases and the solid's free atoms are in each method, in Gaussians, with rev-vdW-DF2's vibrations. The atoms condense by their elements' measured enthalpies of sublimation (CRC Handbook, 2000), and a compound forms from its elements in rev-vdW-DF2. It has no spin–orbit coupling, whose lowering of a heavy atom would put deposition further downhill. No rate or simulation uses it. Against the tabulated enthalpies of 12 reductions of gaseous halides and oxides by H₂, the mean absolute error was 0.46 eV (20% of the mean size) in ωB97M-V, 0.55 (23%) in ωB97M(2) and 0.35 (15%) in CCSD(T). So ωB97M-V missed our pass mark (0.5 eV and 15%). On the 26 reactions by which the slabs' methods were checked, the mean absolute error was 0.72 eV (21% of the mean size) in ωB97M-V, 0.85 (25%) in ωB97M(2) and 0.32 (9.4%) in CCSD(T). On the 3 that burn ligands, the mean absolute error was 1.68 eV (2.7% of the mean size) in ωB97M-V, 1.68 (2.7%) in ωB97M(2) and 0.32 (2.1%) in CCSD(T) (on the 1 that gave a value). No scored case had Rh or Ir.", "enthalpy_at_25_°C_eV": {"CCSD(T)": 7.35, "ωB97M-V": 7.19, "ωB97M(2)": 7.6}}}, "doses": [{"dose": "Ti(N(CH3)2)2Cl2", "sum": "Ti(N(CH3)2)2Cl2(g) + 4 CH3NCH* + 2/3 Si* + 2 H* → 1/3 TiSi2(s) + 2/3 TiCl3* + 6 CH3NCH2(g)", "steps": [{"step": "Ti(N(CH3)2)2Cl2(g) → Ti(N(CH3)2)2Cl2*", "rev-vdW-DF2": [-3.4, 0.0, 3.7, 3.7, 3.7], "r²SCAN+rVV10": [-3.68, 0.0, 3.7, 3.7, 3.7], "optB88-vdW": [-3.46, 0.0, 3.7, 3.7, 3.7], "RPBE": [-1.18, 0.0, 3.7, 3.7, 3.7]}, {"step": "Ti(N(CH3)2)2Cl2* → Ti(CH3NCH2)(N(CH3)2)Cl2* + H*", "times": "2", "rev-vdW-DF2": [-1.22, 0.47, 9.4, 10.0, 10.5], "r²SCAN+rVV10": [-1.22, 0.6, 8.1, 8.9, 9.6], "optB88-vdW": [-1.1, 0.59, 8.2, 9.0, 9.6], "RPBE": [-0.89, 0.71, 6.9, 8.0, 8.7], "bonds_at_the_saddle": "C–H 1.48 Å", "log10_prefactor": 14.2}, {"step": "Ti(CH3NCH2)(N(CH3)2)Cl2* → Ti(N(CH3)2)Cl2* + CH3NCH2*", "times": "2", "rev-vdW-DF2": [-1.07, 0.08, 12.0, 12.1, 12.2], "r²SCAN+rVV10": [-1.1, 0.09, 11.8, 11.9, 12.1], "optB88-vdW": [-0.98, 0.1, 11.8, 11.9, 12.0], "RPBE": [-0.96, 0.06, 12.1, 12.2, 12.3], "bonds_at_the_saddle": "Ti–N 2.65 Å", "log10_prefactor": 12.8}, {"step": "Ti(N(CH3)2)Cl2* → TiCl2* + N(CH3)2*", "rev-vdW-DF2": [-0.04, 0.58, 6.6, 7.6, 8.4], "r²SCAN+rVV10": [-0.03, 0.66, 5.8, 7.0, 7.8], "optB88-vdW": [0.09, 0.6, 6.4, 7.5, 8.2], "RPBE": [0.21, 0.56, 6.9, 7.9, 8.6], "bonds_at_the_saddle": "Ti–N 3.43 Å", "log10_prefactor": 12.8}, {"step": "Ti(N(CH3)2)Cl2* + N(CH3)2* → Ti(N(CH3)2)2Cl2*", "rev-vdW-DF2": [1.01, 1.54, -3.9, -1.0, 1.0], "r²SCAN+rVV10": [0.99, 1.66, -5.2, -2.1, 0.1], "optB88-vdW": [0.83, 1.45, -2.9, -0.2, 1.7], "RPBE": [0.8, 1.43, -2.7, 0.0, 1.8], "bonds_at_the_saddle": "Ti–N 2.70 Å", "log10_prefactor": 12.5}, {"step": "TiCl2* → TiCl* + Cl*", "times": "1/3", "rev-vdW-DF2": [-0.51, 0.35, 9.0, 9.6, 10.1], "r²SCAN+rVV10": [-0.51, 0.39, 8.6, 9.3, 9.8], "optB88-vdW": [-0.47, 0.33, 9.1, 9.7, 10.2], "RPBE": [-0.37, 0.38, 8.7, 9.4, 9.8], "bonds_at_the_saddle": "Ti–Cl 2.83 Å", "log10_prefactor": 12.7}, {"step": "CH3NCH* + H* → CH3NCH2*", "times": "4", "rev-vdW-DF2": [1.55, 1.95, -7.4, -3.8, -1.2], "r²SCAN+rVV10": [1.63, 2.08, -8.8, -5.0, -2.3], "optB88-vdW": [1.52, 1.93, -7.2, -3.6, -1.1], "RPBE": [1.42, 1.89, -6.8, -3.3, -0.8], "bonds_at_the_saddle": "C–H 1.68 Å", "log10_prefactor": 13.3}, {"step": "CH3NCH2* → CH3NCH2(g)", "times": "6", "rev-vdW-DF2": [2.88, 2.88, -12.1, -6.9, -3.2], "r²SCAN+rVV10": [3.06, 3.06, -14.1, -8.5, -4.6], "optB88-vdW": [2.79, 2.79, -11.2, -6.1, -2.6], "RPBE": [1.59, 1.59, 1.5, 4.4, 6.4], "log10_prefactor": 18.4}, {"step": "TiCl* → Ti* + Cl*", "times": "1/3", "rev-vdW-DF2": [-0.4, 0.46, 7.8, 8.6, 9.2], "r²SCAN+rVV10": [-0.39, 0.51, 7.3, 8.2, 8.9], "optB88-vdW": [-0.36, 0.46, 7.8, 8.6, 9.2], "RPBE": [-0.2, 0.54, 7.0, 8.0, 8.7], "bonds_at_the_saddle": "Ti–Cl 2.94 Å", "log10_prefactor": 12.7}, {"step": "TiCl2* + Cl* → TiCl3*", "times": "2/3", "rev-vdW-DF2": [0.57, 0.94, 3.1, 4.8, 6.0], "r²SCAN+rVV10": [0.56, 0.98, 2.7, 4.5, 5.8], "optB88-vdW": [0.53, 0.9, 3.5, 5.2, 6.4], "RPBE": [0.45, 0.88, 3.7, 5.4, 6.5], "bonds_at_the_saddle": "Ti–Cl 2.91 Å", "log10_prefactor": 13.1}, {"step": "Ti* → Ti(s)", "times": "1/3", "reaction_energy_eV": {"rev-vdW-DF2": 0.0, "r²SCAN+rVV10": -0.03, "optB88-vdW": -0.03, "RPBE": 0.03}}, {"step": "1/2 Ti(s) + Si* → 1/2 TiSi2(s)", "times": "2/3", "reaction_energy_eV": {"rev-vdW-DF2": -0.57, "r²SCAN+rVV10": -0.64, "optB88-vdW": -0.48, "RPBE": -0.68}}]}, {"dose": "SiH3N(CH3)2", "sum": "2/3 TiCl3* + 4 SiH3N(CH3)2(g) → 2/3 TiSi2(s) + 2 SiH3Cl(g) + 4 CH3NCH* + 6 H2(g) + 2/3 Si* + 2 H*", "steps": [{"step": "SiH3N(CH3)2(g) → SiH3N(CH3)2*", "times": "4", "rev-vdW-DF2": [-3.05, 0.0, 5.0, 4.9, 4.9], "r²SCAN+rVV10": [-3.24, 0.0, 5.0, 4.9, 4.9], "optB88-vdW": [-2.97, 0.0, 5.0, 4.9, 4.9], "RPBE": [-1.79, 0.0, 5.0, 4.9, 4.9]}, {"step": "SiH3N(CH3)2* → SiH2N(CH3)2* + H*", "times": "4", "rev-vdW-DF2": [-1.21, 0.34, 10.2, 10.7, 11.1], "r²SCAN+rVV10": [-1.26, 0.37, 9.8, 10.4, 10.8], "optB88-vdW": [-1.16, 0.38, 9.7, 10.4, 10.8], "RPBE": [-1.1, 0.4, 9.5, 10.2, 10.6], "bonds_at_the_saddle": "Si–H 2.00 Å", "log10_prefactor": 13.7}, {"step": "SiH2N(CH3)2* → SiHN(CH3)2* + H*", "times": "4", "rev-vdW-DF2": [-0.75, 0.41, 8.8, 9.5, 10.0], "r²SCAN+rVV10": [-0.76, 0.53, 7.5, 8.4, 9.1], "optB88-vdW": [-0.73, 0.42, 8.7, 9.4, 9.9], "RPBE": [-0.67, 0.56, 7.1, 8.2, 8.9], "bonds_at_the_saddle": "Si–H 2.01 Å", "log10_prefactor": 13.1}, {"step": "SiHN(CH3)2* → N(CH3)2* + SiH*", "times": "4", "rev-vdW-DF2": [-0.05, 0.99, 3.5, 5.3, 6.6], "r²SCAN+rVV10": [-0.05, 1.12, 2.1, 4.2, 5.6], "optB88-vdW": [0.04, 0.98, 3.7, 5.5, 6.7], "RPBE": [0.27, 0.98, 3.6, 5.4, 6.6], "bonds_at_the_saddle": "N–Si 3.58 Å", "log10_prefactor": 14.0}, {"step": "TiCl3* → TiCl2* + Cl*", "times": "2/3", "rev-vdW-DF2": [-0.57, 0.37, 8.7, 9.4, 9.8], "r²SCAN+rVV10": [-0.56, 0.42, 8.2, 8.9, 9.5], "optB88-vdW": [-0.53, 0.37, 8.7, 9.4, 9.8], "RPBE": [-0.45, 0.43, 8.0, 8.8, 9.4], "bonds_at_the_saddle": "Ti–Cl 2.91 Å", "log10_prefactor": 12.6}, {"step": "N(CH3)2* → CH3NCH2* + H*", "times": "4", "rev-vdW-DF2": [-1.29, 0.78, 5.8, 7.1, 7.9], "r²SCAN+rVV10": [-1.33, 0.81, 5.5, 6.8, 7.7], "optB88-vdW": [-1.24, 0.8, 5.6, 6.8, 7.7], "RPBE": [-1.05, 0.86, 4.9, 6.3, 7.3], "bonds_at_the_saddle": "C–H 1.84 Å", "log10_prefactor": 13.9}, {"step": "CH3NCH2* → CH3NCH* + H*", "times": "4", "rev-vdW-DF2": [-1.55, 0.39, 9.9, 10.5, 10.9], "r²SCAN+rVV10": [-1.63, 0.46, 9.2, 9.9, 10.4], "optB88-vdW": [-1.52, 0.41, 9.7, 10.3, 10.8], "RPBE": [-1.42, 0.47, 9.1, 9.8, 10.3], "bonds_at_the_saddle": "C–H 1.68 Å", "log10_prefactor": 13.9}, {"step": "TiCl2* → TiCl* + Cl*", "times": "2/3", "values": "as above"}, {"step": "TiCl* → Ti* + Cl*", "times": "2/3", "values": "as above"}, {"step": "SiH* → Si* + H*", "times": "2", "rev-vdW-DF2": [-0.9, 0.25, 10.6, 11.0, 11.3], "r²SCAN+rVV10": [-0.99, 0.23, 10.7, 11.1, 11.4], "optB88-vdW": [-0.88, 0.27, 10.3, 10.7, 11.1], "RPBE": [-0.83, 0.26, 10.5, 10.9, 11.2], "bonds_at_the_saddle": "Si–H 2.11 Å", "log10_prefactor": 13.2}, {"step": "SiH* + Cl* → SiHCl*", "times": "2", "note": "Its lowest proposed path only rose, with no saddle, so the barrier is a lower bound for that path.", "rev-vdW-DF2": [1.1, 1.25, -0.4, 2.0, 3.6], "r²SCAN+rVV10": [1.14, 1.33, -1.2, 1.3, 3.0], "optB88-vdW": [1.07, 1.19, 0.3, 2.5, 4.1], "RPBE": [0.89, 1.04, 1.9, 3.8, 5.2], "log10_prefactor": 13.0}, {"step": "SiHCl* + H* → SiH2Cl*", "times": "2", "rev-vdW-DF2": [0.84, 1.22, 0.3, 2.6, 4.2], "r²SCAN+rVV10": [0.84, 1.37, -1.3, 1.3, 3.1], "optB88-vdW": [0.83, 1.2, 0.5, 2.8, 4.3], "RPBE": [0.76, 1.27, -0.2, 2.2, 3.8], "bonds_at_the_saddle": "Si–H 2.04 Å", "log10_prefactor": 13.3}, {"step": "SiH2Cl* + H* → SiH3Cl*, with no saddle by assumption", "times": "2", "note": "Many starts of SiH3Cl* fell apart as they relaxed on the learned potential PET-MAD, so the simulation lets it split and rejoin with no saddle, beside any path that has one. DFT didn't test that.", "reaction_energy_eV": {"rev-vdW-DF2": 1.08, "r²SCAN+rVV10": 1.15, "optB88-vdW": 1.05, "RPBE": 0.99}}, {"step": "SiH3Cl* → SiH3Cl(g)", "times": "2", "rev-vdW-DF2": [2.65, 2.65, -10.9, -6.1, -2.8], "r²SCAN+rVV10": [2.79, 2.79, -12.5, -7.4, -3.8], "optB88-vdW": [2.54, 2.54, -9.8, -5.2, -2.0], "RPBE": [1.71, 1.71, -0.9, 2.2, 4.3], "log10_prefactor": 17.2}, {"step": "2 H* → H2*", "times": "6", "rev-vdW-DF2": [2.3, 2.41, -12.1, -7.6, -4.4], "r²SCAN+rVV10": [2.49, 2.59, -14.1, -9.2, -5.8], "optB88-vdW": [2.28, 2.4, -12.1, -7.5, -4.4], "RPBE": [2.16, 2.29, -10.9, -6.5, -3.5], "bonds_at_the_saddle": "H–H 0.84 Å", "log10_prefactor": 13.6}, {"step": "H2* → H2(g)", "times": "6", "rev-vdW-DF2": [0.38, 0.38, 10.9, 11.4, 11.8], "r²SCAN+rVV10": [0.42, 0.42, 10.5, 11.1, 11.5], "optB88-vdW": [0.36, 0.36, 11.2, 11.7, 12.0], "RPBE": [0.17, 0.17, 13.0, 13.1, 13.1], "log10_prefactor": 14.8}, {"step": "Ti* → Ti(s)", "times": "2/3", "values": "as above"}, {"step": "1/2 Ti(s) + Si* → 1/2 TiSi2(s)", "times": "4/3", "values": "as above"}]}]}, "competing_reactions": {"fastest_steps_of_each_reactant_and_ligand": {"Ti(N(CH3)2)2Cl2*": [{"step": "Ti(N(CH3)2)2Cl2* → Ti(N(CH3)2)2Cl* + Cl*, with no saddle by assumption", "note": "Many starts of Ti(N(CH3)2)2Cl2* fell apart as they relaxed on the learned potential PET-MAD, so the simulation lets it split and rejoin with no saddle, beside any path that has one. DFT didn't test that.", "reaction_energy_eV": {"rev-vdW-DF2": -1.39, "r²SCAN+rVV10": -1.36, "optB88-vdW": -1.29, "RPBE": -1.27}}, {"step": "Ti(N(CH3)2)2Cl2* → Ti(CH3NCH2)(N(CH3)2)Cl2* + H*", "values": "as above"}, {"step": "Ti(N(CH3)2)2Cl2* → Ti(N(CH3)2)2Cl* + Cl*", "rev-vdW-DF2": [-1.39, 0.47, 8.1, 8.9, 9.4], "r²SCAN+rVV10": [-1.36, 0.58, 6.9, 7.8, 8.6], "optB88-vdW": [-1.29, 0.54, 7.3, 8.2, 8.9], "RPBE": [-1.27, 0.59, 6.8, 7.8, 8.5], "bonds_at_the_saddle": "Ti–Cl 3.01 Å", "log10_prefactor": 13.0}, {"step": "Ti(N(CH3)2)2Cl2* → Ti(N(CH3)2)2Cl2(g)", "rev-vdW-DF2": [3.4, 3.4, -14.3, -8.2, -3.9], "r²SCAN+rVV10": [3.68, 3.68, -17.3, -10.6, -6.0], "optB88-vdW": [3.46, 3.46, -14.9, -8.7, -4.4], "RPBE": [1.18, 1.18, 9.3, 11.3, 12.7], "log10_prefactor": 21.7}], "SiH3N(CH3)2*": [{"step": "SiH3N(CH3)2* → SiH2N(CH3)2* + H*", "values": "as above"}, {"step": "SiH3N(CH3)2* → N(CH3)2* + SiH3*", "rev-vdW-DF2": [-0.5, 0.6, 7.1, 8.2, 8.9], "r²SCAN+rVV10": [-0.51, 0.73, 5.7, 7.0, 8.0], "optB88-vdW": [-0.42, 0.6, 7.2, 8.2, 9.0], "RPBE": [-0.2, 0.66, 6.5, 7.7, 8.5], "bonds_at_the_saddle": "N–Si 3.19 Å", "log10_prefactor": 13.5}, {"step": "SiH3N(CH3)2* → SiH3N(CH3)2(g)", "rev-vdW-DF2": [3.05, 3.05, -12.8, -7.3, -3.4], "r²SCAN+rVV10": [3.24, 3.24, -14.9, -9.0, -4.8], "optB88-vdW": [2.97, 2.97, -12.0, -6.6, -2.8], "RPBE": [1.79, 1.79, 0.5, 3.8, 6.0], "log10_prefactor": 19.5}], "N(CH3)2*": [{"step": "N(CH3)2* → CH3NCH2* + H*", "values": "as above"}]}, "the_precursor_alone": {"about": "One dose and purge of the precursor on the clean face at 400 °C, in rev-vdW-DF2's simulation.", "gases_given_off_less_taken_up_per_nm2": {"CH3NCH2(g)": 12, "H2(g)": 6.6, "Ti(N(CH3)2)2Cl2(g)": -6.4, "TiCl4(g)": 1.6, "HCN(g)": 0.59, "TiCl3(g)": 0.082}, "left_on_each_nm2": {"Ti*": 2.6, "H*": 2.2, "C*": 0.6, "TiCl2*": 0.091, "CH3NCH*": 0.081}, "doubt": "For its gases to leave at 400 °C, the model's crowding has to weaken their binding: HCN's by at least 1.7 eV. On a real face they may stay, or react in another way.", "one_of_its_routes": "Ti(N(CH3)2)2Cl2(g) → 2/3 TiCl3* + 1/3 Ti* + 2 CH3NCH2(g) + H2(g)", "steps": [{"step": "Ti(N(CH3)2)2Cl2(g) → Ti(N(CH3)2)2Cl2*", "values": "as above"}, {"step": "Ti(N(CH3)2)2Cl2* → Ti(CH3NCH2)(N(CH3)2)Cl2* + H*", "values": "as above"}, {"step": "Ti(CH3NCH2)(N(CH3)2)Cl2* → Ti(N(CH3)2)Cl2* + CH3NCH2*", "values": "as above"}, {"step": "Ti(N(CH3)2)Cl2* → Ti(N(CH3)2)Cl* + Cl*", "times": "1/3", "rev-vdW-DF2": [-0.49, 0.41, 8.2, 8.9, 9.5], "r²SCAN+rVV10": [-0.48, 0.45, 7.8, 8.6, 9.2], "optB88-vdW": [-0.41, 0.44, 7.9, 8.7, 9.3], "RPBE": [-0.33, 0.53, 7.0, 7.9, 8.6], "bonds_at_the_saddle": "Ti–Cl 2.96 Å", "log10_prefactor": 12.6}, {"step": "Ti(N(CH3)2)Cl2* → TiCl2* + N(CH3)2*", "times": "2/3", "values": "as above"}, {"step": "Ti(N(CH3)2)Cl* → Ti(N(CH3)2)* + Cl*", "times": "1/3", "rev-vdW-DF2": [-0.39, 0.41, 8.3, 9.0, 9.5], "r²SCAN+rVV10": [-0.36, 0.45, 7.8, 8.7, 9.3], "optB88-vdW": [-0.31, 0.41, 8.3, 9.1, 9.6], "RPBE": [-0.14, 0.46, 7.7, 8.5, 9.1], "bonds_at_the_saddle": "Ti–Cl 2.90 Å", "log10_prefactor": 12.6}, {"step": "TiCl2* + Cl* → TiCl3*", "times": "2/3", "values": "as above"}, {"step": "Ti(N(CH3)2)* → Ti(CH3NCH2)* + H*", "rev-vdW-DF2": [-1.59, 0.01, 13.0, 13.1, 13.1], "r²SCAN+rVV10": [-1.66, 0.02, 13.0, 13.1, 13.1], "optB88-vdW": [-1.55, 0.04, 13.0, 13.1, 13.1], "RPBE": [-1.38, 0.1, 12.7, 12.7, 12.8], "bonds_at_the_saddle": "C–H 1.39 Å", "log10_prefactor": 13.2}, {"step": "Ti(CH3NCH2)* → Ti* + CH3NCH2*", "rev-vdW-DF2": [0.24, 0.64, 6.2, 7.4, 8.2], "r²SCAN+rVV10": [0.26, 0.71, 5.5, 6.7, 7.7], "optB88-vdW": [0.29, 0.66, 5.9, 7.1, 8.0], "RPBE": [0.44, 0.72, 5.3, 6.6, 7.6], "bonds_at_the_saddle": "Ti–N 3.95 Å", "log10_prefactor": 13.0}, {"step": "Ti* + N(CH3)2* → Ti(N(CH3)2)*", "times": "2/3", "rev-vdW-DF2": [0.06, 0.7, 5.7, 7.1, 8.0], "r²SCAN+rVV10": [0.08, 0.79, 4.8, 6.3, 7.4], "optB88-vdW": [0.02, 0.62, 6.6, 7.8, 8.6], "RPBE": [-0.11, 0.44, 8.5, 9.4, 10.0], "bonds_at_the_saddle": "Ti–N 3.44 Å", "log10_prefactor": 13.3}, {"step": "CH3NCH2* → CH3NCH2(g)", "times": "2", "values": "as above"}, {"step": "2 H* → H2*", "values": "as above"}, {"step": "H2* → H2(g)", "values": "as above"}]}, "by_thermodynamics": {"about": "Each reactant's most favourable overall reaction by itself or with the film, whatever its rate, among the calculated solids and this network's gases, by rev-vdW-DF2's free energy at 300 °C.", "Ti(N(CH3)2)2Cl2": {"reaction": "48/5 Ti5Si3(s) + Ti(N(CH3)2)2Cl2(g) → 36/5 Ti5Si4(s) + TiCl2(s) + 6 TiH2(s) + 4 TiC(s) + 2 TiN(s)", "electronic energy, and free energy at 200, 300 and 400 °C with each gas at 1 bar, in eV": {"rev-vdW-DF2": [-14.68, -13.36, -12.89, -12.42], "r²SCAN+rVV10": [-15.17, -13.86, -13.39, -12.91], "optB88-vdW": [-15.42, -14.11, -13.64, -13.16], "RPBE": [-8.18, -6.87, -6.4, -5.92]}, "agreement": "The functionals agree on the sign at 300 °C, where they differ by up to 7.24 eV, or 63% of its mean size."}, "SiH3N(CH3)2": {"reaction": "7 Ti5Si3(s) + SiH3N(CH3)2(g) → 11/2 Ti5Si4(s) + 9/2 TiH2(s) + 2 TiC(s) + TiN(s)", "electronic energy, and free energy at 200, 300 and 400 °C with each gas at 1 bar, in eV": {"rev-vdW-DF2": [-9.8, -8.61, -8.28, -7.93], "r²SCAN+rVV10": [-10.08, -8.89, -8.56, -8.21], "optB88-vdW": [-10.1, -8.92, -8.58, -8.24], "RPBE": [-6.18, -4.99, -4.66, -4.31]}, "agreement": "The functionals agree on the sign at 300 °C, where they differ by up to 3.92 eV, or 52% of its mean size."}}, "decomposition_in_the_gas": {"method": "Single points in Gaussian bases in our DFT code, on PBE0-D3(BJ) structures, for the single steps that a search with the learned potential OrbMol-v2 found likeliest. Saddles have transition-state theory's rates, and bonds that break without one a ceiling, from rejoining at every collision. The rates are for 10 Pa of the vapour in 100 Pa of N2, and are forward ones alone, so less is lost where the products rejoin. Surfaces, chains and routes of several steps aren't counted, and can be far faster. Against 5 measured rates of silanes' and aluminium alkyls' eliminations at high pressure, the rates were off by a mean factor of 18.1 in ωB97M-V, 19.8 in PBE0-D3(BJ) and 86.0 in r²SCAN-D4. As free-energy barriers, in ωB97M-V, 8 differences between them of over 0.2 eV (0.68 on average) were 29% off, and 100% had the right sign. So ωB97M-V missed our pass mark (tenfold, with differences under 50% off and 85% right in sign). No transition metal's rate was checked, nor the slowing at low pressure. These rates aren't in the simulation.", "Ti(N(CH3)2)2Cl2": {"fastest_at_400_°C": "Ti(N(CH3)2)2Cl2 → Ti(CH3NCH2)Cl2 + HN(CH3)2", "log10 of the calculated channels' forward rate per second at 200, 300 and 400 °C": {"ωB97M-V": [-5.5, -2.4, -0.1], "PBE0-D3(BJ)": [-4.7, -1.2, 0.9], "r²SCAN-D4": [-6.1, -1.7, 0.5], "ωB97M(2)": [-5.4, -2.3, -0.1], "CCSD(T)": [-5.7, -2.2, 0.0]}}, "SiH3N(CH3)2": {"fastest_at_400_°C": "SiH3N(CH3)2 → SiHN(CH3)2 + H2", "log10 of the calculated channels' forward rate per second at 200, 300 and 400 °C": {"ωB97M-V": [-14.8, -9.8, -6.3], "PBE0-D3(BJ)": [-13.4, -8.7, -5.3], "r²SCAN-D4": [-12.9, -8.3, -4.9], "ωB97M(2)": [-15.8, -10.6, -7.0], "CCSD(T)": [-15.0, -10.0, -6.5]}}}}, "simulated_growth": {"about": "Simulated every 25 °C. Growth is the metal's atoms a nm² in the last cycle, and counts from 0.15. It's unlimited, as in chemical vapour deposition, if it's over 30 or if a dose of the precursor by itself still deposits over a quarter as much after 200 to 1,900 s of it, on the shared steps, which lack any traps or routes that this cycle's add. That deposit may then still be changing, by tenfold or more. What one reactant deposits otherwise is named at about that share, and etching is a net loss of the metal. Such rates assume an endless supply of gas. Self-limited growth needn't be saturated, since the cycle may clear the residues that stop a reactant by itself. A window is where growth is self-limited, the metal's share of the deposit is within 9 at.% of the film's, the precursor doesn't go on depositing with its residues, and no foreign solid is named. One is named only if it's favoured at the end of every dose (in unlimited growth, of the precursor's), among the elements and the incomplete set of compounds, nearly all binary, that were calculated. The face also has to hold over one atom a nm² of each of its foreign elements, even if only in whole ligands, so a solid may be favoured within a window too. Of several, the one that gains most for each of its atoms is named, though another may be more stable. Wherever growth passed those tests as self-limited, up to five cycles were also run with the precursor's dose 100 times as long, and likewise with that of any co-reactant with Al or Zn. The precursor's part of a deposit is its metal, and that co-reactant's is all the rest. Unless that part was then under 4.5 atoms a nm², or under 7.5 times the usual growth, whole runs followed with the dose 10 and 100 times as long, and one that swings gives its mean. A rise from one length to the next is steep if each usual dose's length adds over 0.15 atoms a nm², and over a quarter of the usual growth. Growth doesn't count as self-limited where that part passes 45 atoms a nm² (80 for the precursor on a metal, with a co-reactant of Si or B, or with one of Al or Zn where the precursor alone deposits under 0.15) with or after a steep rise, even if it then levels off. Where the hundredfold dose gave under 45, but over 13.5 and over 22.5 times the usual growth, a dose 1,000 times as long was run too, which counts only if its own rise is steep. All those runs start from the clean face, which a longer dose can poison sooner, so a rise can be missed. The amounts are given up to 400 °C, and not for the further runs. All four functionals put every checked deposition from a halide, a carbonyl or RuO4 too far uphill, by about half of its enthalpy's mean size, so a lack of growth, or etching, may be false even where they agree.", "doubt": "Any metal from the precursor by itself grows at this compound face's rates, though it would soon cover the face, so such growth may be false. The precursor's carbon has no sink in the model's main runs, so any that stays shuts the face, and limits the growth by assumption. A lack of deposition by the precursor alone, or a window's upper end, is therefore no sign that it's stable. In the other limit, if its carbon can also become graphite with no barrier, which may be too easy, the precursor alone first goes on depositing at 300 °C in rev-vdW-DF2. Only bare C atoms and chains become graphite, so any other fragments can jam the face, and delay that by over 100 K. Near or below the simulated amounts of C*, DFT's layers rebuild the face or react, so their saturation is unsure, and a real face may go on reacting. Whether rev-vdW-DF2 has a window rests on which adsorbates are assumed to crowd each other.", "rev-vdW-DF2": {"°C": [100, 150, 200, 250, 300, 350, 400], "Ti in a cycle": [0, 0, 0.018, 0.2, 0.28, 0, 0], "Si in a cycle": [0, 0.013, 0.037, 0.39, 0.56, 0, 0], "Ti from the precursor alone, with no sink for its carbon": [0, 0, 0, 0.063, 0.15, 0], "the same if its residues can form solids": [0, 0, 0, 0.063, 0.56, 1.9], "Ti from the precursor alone, if its residues can form solids, and its carbon graphite, with no barrier": [0, 0, 0, 0.063, 0.56, 1.9], "still_changing_in_the_last_cycle": "275 to 325 °C", "earlier_cycles_that_did_grow_where_the_last_doesn't,_if_ten_or_more": {"325 °C": 68}, "C left in broken ligands by its first dose": [5.0, 5.0, 4.9, 2.6, 1.5, 0.84, 0.78], "at_225_°C_where_the_cycles_give_no_growth": {"left_on_each_nm2": {"Si*": 17, "H*": 4.4, "CH3NCH*": 4.1}, "most_limiting_step": "None was found within a few cycles, but making CH3NCH2* → CH3NCH2(g) ten times faster both ways helps later. Over the last 20 of 200 more cycles the mean growth is 0.14 with that haste, and 0.086 without. No other step was followed so long."}}, "r²SCAN+rVV10": {"°C": [100, 150, 200, 250, 300, 350, 400], "Ti in a cycle": [0, 0, 0, 0], "Si in a cycle": [0, 0, 0.017, 0], "Ti from the precursor alone, with no sink for its carbon": [0, 0, 0, 0, 0.059, 0], "the same if its residues can form solids": [0, 0, 0, 0, 0.059], "Ti from the precursor alone, if its residues can form solids, and its carbon graphite, with no barrier": [0, 0, 0, 0, 0.059], "atoms a nm² in a cycle with longer doses of Ti(N(CH3)2)2Cl2": {"300 °C, where a longer dose's amounts are still changing": {"times as long": [10, 100], "Ti": [1.4, 7.4], "Si": [2.7, 7.5]}}, "still_changing_in_the_last_cycle": "300 to 350 °C", "earlier_cycles_that_did_grow_where_the_last_doesn't,_if_ten_or_more": {"375 °C": 40}, "C left in broken ligands by its first dose": [3.9, 4.5, 1.6], "at_250_°C_where_the_cycles_give_no_growth": {"most_limiting_step": "None was confirmed. Making CH3NCH2* → CH3NCH2(g) ten times faster both ways raises the growth a few cycles later from 0.063 to 0.12, the most of 23 tried that pile up no residue, but that gain fades. Over the last 20 of 200 more cycles the mean growth is 0.12 with that haste, and 0.082 without. No other step was followed so long."}}, "optB88-vdW": {"°C": [100, 150, 200, 250, 300, 350, 400], "Ti in a cycle": [0, 0.0069, 0.036, 0.16, 0.26, 0, 0], "Si in a cycle": [0, 0.0056, 0.078, 0.51, 0, 0], "Ti from the precursor alone, with no sink for its carbon": [0, 0, 0, 0.038, 0, 0], "the same if its residues can form solids": [0, 0, 0, 0.038, 0.37, 1.7], "Ti from the precursor alone, if its residues can form solids, and its carbon graphite, with no barrier": [0, 0, 0, 0.038, 0.37, 1.7], "atoms a nm² in a cycle with longer doses of Ti(N(CH3)2)2Cl2": {"250 °C": {"times as long": [10, 100], "Ti": [0.16, 0.91, 8.0], "Si": [1.4, 8.0]}}, "still_changing_in_the_last_cycle": "200 and 275 to 325 °C", "earlier_cycles_that_did_grow_where_the_last_doesn't,_if_ten_or_more": {"325 °C": 80}, "C left in broken ligands by its first dose": [4.9, 4.7, 5.2, 2.8, 1.8, 0.97], "at_225_°C_where_the_cycles_give_no_growth": {"left_on_each_nm2": {"Si*": 11}, "most_limiting_step": "None was confirmed. Making Ti(N(CH3)2)2Cl2* → Ti(CH3NCH2)(N(CH3)2)Cl2* + H* ten times faster both ways raises the growth a few cycles later from 0.051 to 0.077, the most of 23 tried that pile up no residue, but that gain fades. Over the last 20 of 200 more cycles the mean growth is 0.076 with that haste, and 0.085 without. No other step was followed so long."}}, "RPBE": {"°C": [100, 150, 200, 250, 300, 350, 400], "Ti in a cycle": [0, 0, 0.0094, 0, 0, 0.012, 0.032], "Si in a cycle": [0, 0.0054, 0.0096, 0, 0, 0.024, 0.064], "Ti from the precursor alone, with no sink for its carbon": [0, 0, 0, 0, 0, 0.024, 0.022], "the same if its residues can form solids": [0, 0, 0, 0.018, 0.02, 0.084, 0.22], "Ti from the precursor alone, if its residues can form solids, and its carbon graphite, with no barrier": [0, 0, 0, 0.018, 0.02, 0.084, 0.22], "still_changing_in_the_last_cycle": "75, 225 to 250 and 425 to 450 °C", "C left in broken ligands by its first dose": [2.1, 1.6, 1.9, 1.9, 1.5, 0.98], "at_400_°C_where_the_cycles_give_no_growth": {"left_on_each_nm2": {"Si*": 12, "H*": 2.1, "C*": 1.6, "N*": 0.74}}}, "rev-vdW-DF2, if every adsorbate crowds every other": {"50 to 100 °C": "no growth of Ti5Si3, with solid TiH2 favoured", "125 °C": "no growth of Ti5Si3, with solid Ti2N favoured", "150 °C": "no growth of Ti5Si3, with solid TiH2 favoured", "175 to 225 °C": "no growth of Ti5Si3", "275 °C": "self-limited growth, off the film's composition, with solid TiC favoured", "300 to 400 °C": "unlimited growth, off the film's composition, with solid TiC favoured", "425 °C": "no growth of Ti5Si3, with solid SiC favoured", "450 °C": "no growth of Ti5Si3, with solid SiC favoured; the precursor by itself deposits more if its residues can form Ti8C5", "475 to 550 °C": "no growth of Ti5Si3; the precursor by itself deposits more if its residues can form Ti8C5", "575 to 600 °C": "no growth of Ti5Si3, with solid SiC favoured; the precursor by itself deposits more if its residues can form Ti8C5", "625 to 650 °C": "no growth of Ti5Si3, with solid SiC favoured; the precursor by itself deposits more if its residues can form Ti2C"}, "rev-vdW-DF2, if a metal atom can join or leave the film with one halogen, as at a kink": {"50 to 125 °C": "no growth of Ti5Si3, with solid TiH2 favoured", "150 to 225 °C": "no growth of Ti5Si3", "250 to 300 °C": "unlimited growth, off the film's composition, with solid SiC favoured", "325 °C": "no growth of Ti5Si3, with solid SiC favoured", "350 to 425 °C": "no growth of Ti5Si3, with solid SiC favoured; the precursor by itself deposits more if its residues can form Ti8C5", "450 to 475 °C": "no growth of Ti5Si3, with solid Si3N4 favoured; the precursor by itself deposits more if its residues can form Ti8C5", "500 °C": "no growth of Ti5Si3, with solid Si3N4 favoured; the precursor by itself deposits more if its residues can form TiC", "525 to 650 °C": "no growth of Ti5Si3, with solid Si3N4 favoured"}}, "one_simulated_cycle": {"about": "Cycle 100 of rev-vdW-DF2's simulation at 250 °C, on each nm². Only the largest amounts are given.", "doses": [{"dose": "Ti(N(CH3)2)2Cl2", "gases_given_off_less_taken_up": {"CH3NCH2(g)": 1.2, "Ti(N(CH3)2)2Cl2(g)": -0.42, "H2(g)": 0.16, "SiH4(g)": 0.011}, "left_after_its_purge": {"Si*": 16, "H*": 3.9, "CH3NCH*": 3.5, "CH2*": 0.32, "TiCl3*": 0.29, "HCN*": 0.13}, "change_in_solids": {"TiSi2(s)": 0.14}}, {"dose": "SiH3N(CH3)2", "gases_given_off_less_taken_up": {"H2(g)": 1.0, "SiH3N(CH3)2(g)": -0.8, "SiH3Cl(g)": 0.38, "Ti(N(CH3)2)2Cl2(g)": 0.23, "CH3NCH2(g)": 0.035, "SiH4(g)": 0.014, "SiH2Cl2(g)": 0.0051}, "left_after_its_purge": {"Si*": 17, "H*": 3.9, "CH3NCH*": 3.8, "CH2*": 0.32, "HCN*": 0.13}, "change_in_solids": {"TiSi2(s)": 0.052}}]}, "simulated_window_up_to_400_°C": {"rev-vdW-DF2": "none", "r²SCAN+rVV10": "none", "optB88-vdW": "none", "RPBE": "none", "agreement": "No functional has one.", "rev-vdW-DF2, if every adsorbate crowds every other": "250 °C", "rev-vdW-DF2, if a metal atom can join or leave the film with one halogen, as at a kink": "none", "self-limited growth, without the window's other conditions": {"rev-vdW-DF2": "none", "r²SCAN+rVV10": "275 to 300 °C", "optB88-vdW": "250 °C", "RPBE": "none"}}}